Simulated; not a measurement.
{"formula": "Al8SiO14", "space_group": "Pmc2_1", "property": "infrared spectrum", "method": {"name": "r²SCAN, from the harmonic vibrations at Γ and the Born charges", "program": "dft", "known_error": "In our tests of r²SCAN on 200 measured infrared and Raman lines of 41 crystals, half of the frequencies were within 1.6% and nine in ten within 7%, soft ones worst, but no intensity was compared with a measurement."}, "notes": ["By symmetry, the optical modes are 23A2, seen in Raman spectra alone; and 45A1 + 22B1 + 45B2, seen in both Raman and infrared spectra.", "Only a few kinds of bond are examined in naming a mode's motion, so it may also stretch others.", "The lines are at their harmonic, transverse frequencies. Stability away from Γ wasn't calculated. Intensities are areas, averaged over directions and for a mole of the formula as it's written. A relative one has the largest as 100, and is null where symmetry forbids the line. Brackets give the direction of the field that is absorbed. Only the main shares of the kinetic energy are given.", "The remaining notes are on the crystal's structure and ground state.", "The gap in r²SCAN is typically 20 to 30% too narrow, by our tests."], "caution": "Some of these results are doubtful; see the notes after them.", "structure": {"cell": {"a": 2.938, "b": 7.688, "c": 22.99}, "sites": [["Al", "2a", 0, -0.003, 0], ["Al", "2a", 0, 0.0632, 0.1306], ["Al", "2a", 0, 0.1047, 0.7964], ["Al", "2a", 0, 0.4414, 0.6987], ["Al", "2a", 0, 0.4845, 0.825], ["Al", "2b", 0.5, 0.2684, 0.5858], ["Al", "2b", 0.5, 0.2302, 0.2442], ["Al", "2b", 0.5, 0.2459, 0.9108], ["Si", "2a", 0, 0.3737, 0.0292], ["O", "2a", 0, 0.1611, 0.8708], ["O", "2a", 0, 0.1587, 0.1964], ["O", "2a", 0, 0.2028, 0.5352], ["O", "2a", 0, 0.1802, 0.0597], ["O", "2a", 0, 0.3202, 0.7657], ["O", "2a", 0, 0.3447, 0.6295], ["O", "2a", 0, 0.3165, 0.2896], ["O", "2a", 0, 0.3426, 0.9605], ["O", "2b", 0.5, 0.0059, 0.2797], ["O", "2b", 0.5, 0.0523, 0.6199], ["O", "2b", 0.5, 0.0488, 0.964], ["O", "2b", 0.5, 0.4492, 0.8653], ["O", "2b", 0.5, 0.4409, 0.2008], ["O", "2b", 0.5, 0.4699, 0.0471]], "relaxed_in": "r²SCAN", "starting_structure": "a calculated one from the Materials Project"}, "values": {"infrared_active_lines": 112, "strongest_line_cm-1": 475, "its_intensity_km_per_mol": 938, "total_intensity_km_per_mol": 16422, "highest_polar_longitudinal_frequency_cm-1": 1084, "lines": [{"frequency_cm-1": 60, "symmetry": "A1 (∥ c)", "relative_intensity": 0, "raman_active": true, "kinetic_energy": "O 46%, Al 46%"}, {"frequency_cm-1": 68, "symmetry": "A2", "relative_intensity": null, "raman_active": true, "kinetic_energy": "Al 49%, O 47%"}, {"frequency_cm-1": 70, "symmetry": "A2", "relative_intensity": null, "raman_active": true, "kinetic_energy": "O 47%, Al 43%"}, {"frequency_cm-1": 74, "symmetry": "A1 (∥ c)", "relative_intensity": 0, "raman_active": true, "kinetic_energy": "O 54%, Al 38%"}, {"frequency_cm-1": 94, "symmetry": "B2 (∥ b)", "relative_intensity": 0, "raman_active": true, "kinetic_energy": "O 50%, Al 43%"}, {"frequency_cm-1": 106, "symmetry": "B2 (∥ b)", "relative_intensity": 0, "raman_active": true, "kinetic_energy": "O 53%, Al 42%"}, {"frequency_cm-1": 120, "symmetry": "B2 (∥ b)", "relative_intensity": 0, "raman_active": true, "kinetic_energy": "O 51%, Al 36%"}, {"frequency_cm-1": 123, "symmetry": "B1 (∥ a)", "relative_intensity": 0, "raman_active": true, "kinetic_energy": "O 48%, Al 40%"}, {"frequency_cm-1": 136, "symmetry": "A1 (∥ c)", "relative_intensity": 1, "raman_active": true, "kinetic_energy": "O 62%, Al 33%"}, {"frequency_cm-1": 148, "symmetry": "B2 (∥ b)", "relative_intensity": 1, "raman_active": true, "kinetic_energy": "O 70%, Al 30%"}, {"frequency_cm-1": 148, "symmetry": "B1 (∥ a)", "relative_intensity": 0, "raman_active": true, "kinetic_energy": "Al 60%, O 39%"}, {"frequency_cm-1": 162, "symmetry": "A1 (∥ c)", "relative_intensity": 0, "raman_active": true, "kinetic_energy": "O 58%, Al 41%"}, {"frequency_cm-1": 172, "symmetry": "A1 (∥ c)", "relative_intensity": 1, "raman_active": true, "kinetic_energy": "O 67%, Al 30%"}, {"frequency_cm-1": 181, "symmetry": "B2 (∥ b)", "relative_intensity": 0, "raman_active": true, "kinetic_energy": "O 58%, Al 41%"}, {"frequency_cm-1": 185, "symmetry": "A1 (∥ c)", "relative_intensity": 1, "raman_active": true, "kinetic_energy": "O 65%, Al 34%"}, {"frequency_cm-1": 185, "symmetry": "A2", "relative_intensity": null, "raman_active": true, "kinetic_energy": "Al 57%, O 37%"}, {"frequency_cm-1": 190, "symmetry": "B2 (∥ b)", "relative_intensity": 3, "raman_active": true, "kinetic_energy": "O 70%, Al 30%"}, {"frequency_cm-1": 194, "symmetry": "A2", "relative_intensity": null, "raman_active": true, "kinetic_energy": "Al 47%, O 41%"}, {"frequency_cm-1": 200, "symmetry": "B2 (∥ b)", "relative_intensity": 1, "raman_active": true, "kinetic_energy": "O 56%, Al 43%"}, {"frequency_cm-1": 205, "symmetry": "B1 (∥ a)", "relative_intensity": 0, "raman_active": true, "kinetic_energy": "O 41%, Al 36%, Si 24%"}, {"frequency_cm-1": 208, "symmetry": "A2", "relative_intensity": null, "raman_active": true, "kinetic_energy": "Al 49%, O 38%"}, {"frequency_cm-1": 212, "symmetry": "A1 (∥ c)", "relative_intensity": 0, "raman_active": true, "kinetic_energy": "O 58%, Al 38%"}, {"frequency_cm-1": 213, "symmetry": "B1 (∥ a)", "relative_intensity": 0, "raman_active": true, "kinetic_energy": "Al 58%, O 35%"}, {"frequency_cm-1": 217, "symmetry": "A2", "relative_intensity": null, "raman_active": true, "kinetic_energy": "Al 55%, O 37%"}, {"frequency_cm-1": 219, "symmetry": "B1 (∥ a)", "relative_intensity": 0, "raman_active": true, "kinetic_energy": "Al 61%, O 34%"}, {"frequency_cm-1": 225, "symmetry": "B2 (∥ b)", "relative_intensity": 1, "raman_active": true, "kinetic_energy": "O 62%, Al 34%"}, {"frequency_cm-1": 226, "symmetry": "A1 (∥ c)", "relative_intensity": 2, "raman_active": true, "kinetic_energy": "O 51%, Al 47%"}, {"frequency_cm-1": 232, "symmetry": "A1 (∥ c)", "relative_intensity": 0, "raman_active": true, "kinetic_energy": "O 67%, Al 28%"}, {"frequency_cm-1": 236, "symmetry": "B2 (∥ b)", "relative_intensity": 4, "raman_active": true, "kinetic_energy": "O 56%, Al 39%"}, {"frequency_cm-1": 242, "symmetry": "B2 (∥ b)", "relative_intensity": 3, "raman_active": true, "kinetic_energy": "Al 53%, O 41%"}, {"frequency_cm-1": 246, "symmetry": "A2", "relative_intensity": null, "raman_active": true, "kinetic_energy": "Al 60%, O 39%"}, {"frequency_cm-1": 247, "symmetry": "B1 (∥ a)", "relative_intensity": 0, "raman_active": true, "kinetic_energy": "Al 57%, O 43%"}, {"frequency_cm-1": 257, "symmetry": "A2", "relative_intensity": null, "raman_active": true, "kinetic_energy": "O 58%, Al 42%"}, {"frequency_cm-1": 258, "symmetry": "B1 (∥ a)", "relative_intensity": 9, "raman_active": true, "kinetic_energy": "O 57%, Al 43%"}, {"frequency_cm-1": 268, "symmetry": "A1 (∥ c)", "relative_intensity": 6, "raman_active": true, "kinetic_energy": "O 50%, Al 48%"}, {"frequency_cm-1": 271, "symmetry": "B1 (∥ a)", "relative_intensity": 0, "raman_active": true, "kinetic_energy": "Al 68%, O 32%"}, {"frequency_cm-1": 275, "symmetry": "A2", "relative_intensity": null, "raman_active": true, "kinetic_energy": "Al 67%, O 33%"}, {"frequency_cm-1": 281, "symmetry": "A1 (∥ c)", "relative_intensity": 0, "raman_active": true, "kinetic_energy": "O 55%, Si 23%, Al 22%"}, {"frequency_cm-1": 284, "symmetry": "B2 (∥ b)", "relative_intensity": 0, "raman_active": true, "kinetic_energy": "O 57%, Al 27%, Si 16%"}, {"frequency_cm-1": 298, "symmetry": "B2 (∥ b)", "relative_intensity": 0, "raman_active": true, "kinetic_energy": "O 79%, Al 19%"}, {"frequency_cm-1": 302, "symmetry": "A1 (∥ c)", "relative_intensity": 7, "raman_active": true, "kinetic_energy": "Al 50%, O 50%"}, {"frequency_cm-1": 313, "symmetry": "A1 (∥ c)", "relative_intensity": 1, "raman_active": true, "kinetic_energy": "O 68%, Al 32%"}, {"frequency_cm-1": 321, "symmetry": "B1 (∥ a)", "relative_intensity": 4, "raman_active": true, "kinetic_energy": "O 74%, Al 26%"}, {"frequency_cm-1": 323, "symmetry": "A2", "relative_intensity": null, "raman_active": true, "kinetic_energy": "O 65%, Al 35%"}, {"frequency_cm-1": 331, "symmetry": "A2", "relative_intensity": null, "raman_active": true, "kinetic_energy": "O 87%"}, {"frequency_cm-1": 333, "symmetry": "B1 (∥ a)", "relative_intensity": 0, "raman_active": true, "kinetic_energy": "O 78%, Al 22%"}, {"frequency_cm-1": 337, "symmetry": "B2 (∥ b)", "relative_intensity": 3, "raman_active": true, "kinetic_energy": "Al 55%, O 44%"}, {"frequency_cm-1": 338, "symmetry": "A1 (∥ c)", "relative_intensity": 0, "raman_active": true, "kinetic_energy": "O 65%, Al 33%"}, {"frequency_cm-1": 346, "symmetry": "B2 (∥ b)", "relative_intensity": 0, "raman_active": true, "kinetic_energy": "O 58%, Al 38%"}, {"frequency_cm-1": 350, "symmetry": "B2 (∥ b)", "relative_intensity": 21, "raman_active": true, "kinetic_energy": "O 62%, Al 35%"}, {"frequency_cm-1": 356, "symmetry": "A1 (∥ c)", "relative_intensity": 18, "raman_active": true, "kinetic_energy": "O 52%, Al 45%"}, {"frequency_cm-1": 361, "symmetry": "B1 (∥ a)", "relative_intensity": 9, "raman_active": true, "kinetic_energy": "O 89%", "motion": "stretches Al–O"}, {"frequency_cm-1": 361, "symmetry": "A2", "relative_intensity": null, "raman_active": true, "kinetic_energy": "O 88%", "motion": "stretches Al–O"}, {"frequency_cm-1": 378, "symmetry": "A1 (∥ c)", "relative_intensity": 6, "raman_active": true, "kinetic_energy": "O 63%, Al 35%"}, {"frequency_cm-1": 379, "symmetry": "A2", "relative_intensity": null, "raman_active": true, "kinetic_energy": "O 96%", "motion": "stretches Al–O"}, {"frequency_cm-1": 380, "symmetry": "B1 (∥ a)", "relative_intensity": 1, "raman_active": true, "kinetic_energy": "O 96%", "motion": "stretches Al–O"}, {"frequency_cm-1": 385, "symmetry": "B2 (∥ b)", "relative_intensity": 23, "raman_active": true, "kinetic_energy": "O 77%, Al 21%"}, {"frequency_cm-1": 389, "symmetry": "A1 (∥ c)", "relative_intensity": 6, "raman_active": true, "kinetic_energy": "O 74%, Al 25%"}, {"frequency_cm-1": 394, "symmetry": "B2 (∥ b)", "relative_intensity": 0, "raman_active": true, "kinetic_energy": "O 65%, Al 32%"}, {"frequency_cm-1": 402, "symmetry": "B1 (∥ a)", "relative_intensity": 45, "raman_active": true, "kinetic_energy": "O 80%, Si 17%"}, {"frequency_cm-1": 403, "symmetry": "A2", "relative_intensity": null, "raman_active": true, "kinetic_energy": "O 80%, Si 17%"}, {"frequency_cm-1": 408, "symmetry": "B2 (∥ b)", "relative_intensity": 0, "raman_active": true, "kinetic_energy": "O 56%, Al 44%"}, {"frequency_cm-1": 408, "symmetry": "A1 (∥ c)", "relative_intensity": 6, "raman_active": true, "kinetic_energy": "O 61%, Al 39%"}, {"frequency_cm-1": 425, "symmetry": "A1 (∥ c)", "relative_intensity": 3, "raman_active": true, "kinetic_energy": "O 55%, Al 45%"}, {"frequency_cm-1": 435, "symmetry": "B2 (∥ b)", "relative_intensity": 1, "raman_active": true, "kinetic_energy": "O 66%, Al 32%"}, {"frequency_cm-1": 443, "symmetry": "A1 (∥ c)", "relative_intensity": 3, "raman_active": true, "kinetic_energy": "O 70%, Al 27%"}, {"frequency_cm-1": 448, "symmetry": "A1 (∥ c)", "relative_intensity": 5, "raman_active": true, "kinetic_energy": "O 65%, Al 31%"}, {"frequency_cm-1": 449, "symmetry": "B2 (∥ b)", "relative_intensity": 2, "raman_active": true, "kinetic_energy": "O 52%, Al 46%"}, {"frequency_cm-1": 453, "symmetry": "B2 (∥ b)", "relative_intensity": 8, "raman_active": true, "kinetic_energy": "O 63%, Al 32%"}, {"frequency_cm-1": 475, "symmetry": "A1 (∥ c)", "relative_intensity": 27, "raman_active": true, "kinetic_energy": "O 52%, Al 47%"}, {"frequency_cm-1": 475, "symmetry": "B1 (∥ a)", "relative_intensity": 100, "raman_active": true, "kinetic_energy": "O 61%, Al 39%", "motion": "stretches Al–O"}, {"frequency_cm-1": 475, "symmetry": "A2", "relative_intensity": null, "raman_active": true, "kinetic_energy": "O 61%, Al 39%", "motion": "stretches Al–O"}, {"frequency_cm-1": 482, "symmetry": "B2 (∥ b)", "relative_intensity": 11, "raman_active": true, "kinetic_energy": "O 51%, Al 48%"}, {"frequency_cm-1": 489, "symmetry": "B2 (∥ b)", "relative_intensity": 5, "raman_active": true, "kinetic_energy": "O 56%, Al 44%"}, {"frequency_cm-1": 498, "symmetry": "A1 (∥ c)", "relative_intensity": 93, "raman_active": true, "kinetic_energy": "Al 58%, O 42%", "motion": "stretches Al–O"}, {"frequency_cm-1": 504, "symmetry": "B2 (∥ b)", "relative_intensity": 57, "raman_active": true, "kinetic_energy": "Al 68%, O 29%"}, {"frequency_cm-1": 511, "symmetry": "A1 (∥ c)", "relative_intensity": 5, "raman_active": true, "kinetic_energy": "Al 62%, O 33%", "motion": "stretches Al–O"}, {"frequency_cm-1": 525, "symmetry": "A1 (∥ c)", "relative_intensity": 9, "raman_active": true, "kinetic_energy": "O 68%, Al 30%"}, {"frequency_cm-1": 528, "symmetry": "A2", "relative_intensity": null, "raman_active": true, "kinetic_energy": "O 65%, Al 35%", "motion": "stretches Al–O"}, {"frequency_cm-1": 528, "symmetry": "B1 (∥ a)", "relative_intensity": 91, "raman_active": true, "kinetic_energy": "O 65%, Al 35%", "motion": "stretches Al–O"}, {"frequency_cm-1": 538, "symmetry": "A1 (∥ c)", "relative_intensity": 47, "raman_active": true, "kinetic_energy": "Al 54%, O 43%"}, {"frequency_cm-1": 538, "symmetry": "B2 (∥ b)", "relative_intensity": 68, "raman_active": true, "kinetic_energy": "O 64%, Al 36%"}, {"frequency_cm-1": 550, "symmetry": "B2 (∥ b)", "relative_intensity": 77, "raman_active": true, "kinetic_energy": "O 57%, Al 41%", "motion": "stretches Al–O"}, {"frequency_cm-1": 561, "symmetry": "A1 (∥ c)", "relative_intensity": 6, "raman_active": true, "kinetic_energy": "Al 57%, O 42%"}, {"frequency_cm-1": 564, "symmetry": "B1 (∥ a)", "relative_intensity": 79, "raman_active": true, "kinetic_energy": "O 69%, Al 31%", "motion": "stretches Al–O"}, {"frequency_cm-1": 564, "symmetry": "A2", "relative_intensity": null, "raman_active": true, "kinetic_energy": "O 69%, Al 31%", "motion": "stretches Al–O"}, {"frequency_cm-1": 576, "symmetry": "A1 (∥ c)", "relative_intensity": 5, "raman_active": true, "kinetic_energy": "O 53%, Al 42%"}, {"frequency_cm-1": 580, "symmetry": "B2 (∥ b)", "relative_intensity": 5, "raman_active": true, "kinetic_energy": "O 49%, Al 38%"}, {"frequency_cm-1": 585, "symmetry": "B2 (∥ b)", "relative_intensity": 2, "raman_active": true, "kinetic_energy": "O 53%, Al 46%", "motion": "stretches Al–O"}, {"frequency_cm-1": 589, "symmetry": "A1 (∥ c)", "relative_intensity": 0, "raman_active": true, "kinetic_energy": "O 62%, Al 37%"}, {"frequency_cm-1": 592, "symmetry": "B2 (∥ b)", "relative_intensity": 0, "raman_active": true, "kinetic_energy": "Al 49%, O 49%"}, {"frequency_cm-1": 595, "symmetry": "A1 (∥ c)", "relative_intensity": 0, "raman_active": true, "kinetic_energy": "O 45%, Al 45%"}, {"frequency_cm-1": 613, "symmetry": "B2 (∥ b)", "relative_intensity": 0, "raman_active": true, "kinetic_energy": "Al 58%, O 41%"}, {"frequency_cm-1": 634, "symmetry": "A1 (∥ c)", "relative_intensity": 3, "raman_active": true, "kinetic_energy": "O 65%, Al 35%", "motion": "stretches Al–O"}, {"frequency_cm-1": 639, "symmetry": "B2 (∥ b)", "relative_intensity": 3, "raman_active": true, "kinetic_energy": "O 65%, Al 35%", "motion": "stretches Al–O"}, {"frequency_cm-1": 698, "symmetry": "A1 (∥ c)", "relative_intensity": 0, "raman_active": true, "kinetic_energy": "O 76%, Al 17%", "motion": "stretches Al–O"}, {"frequency_cm-1": 705, "symmetry": "B2 (∥ b)", "relative_intensity": 27, "raman_active": true, "kinetic_energy": "O 77%", "motion": "stretches Al–O"}, {"frequency_cm-1": 708, "symmetry": "B2 (∥ b)", "relative_intensity": 10, "raman_active": true, "kinetic_energy": "O 70%, Al 27%", "motion": "stretches Al–O"}, {"frequency_cm-1": 715, "symmetry": "A1 (∥ c)", "relative_intensity": 0, "raman_active": true, "kinetic_energy": "O 72%, Al 19%", "motion": "stretches Al–O"}, {"frequency_cm-1": 716, "symmetry": "B2 (∥ b)", "relative_intensity": 22, "raman_active": true, "kinetic_energy": "O 74%, Al 18%", "motion": "stretches Al–O"}, {"frequency_cm-1": 721, "symmetry": "A1 (∥ c)", "relative_intensity": 4, "raman_active": true, "kinetic_energy": "O 69%, Al 21%", "motion": "stretches Al–O"}, {"frequency_cm-1": 739, "symmetry": "A1 (∥ c)", "relative_intensity": 10, "raman_active": true, "kinetic_energy": "O 68%, Al 32%", "motion": "stretches Al–O"}, {"frequency_cm-1": 742, "symmetry": "B2 (∥ b)", "relative_intensity": 0, "raman_active": true, "kinetic_energy": "O 62%, Al 36%", "motion": "stretches Al–O"}, {"frequency_cm-1": 750, "symmetry": "A1 (∥ c)", "relative_intensity": 30, "raman_active": true, "kinetic_energy": "O 60%, Al 40%", "motion": "stretches Al–O"}, {"frequency_cm-1": 753, "symmetry": "B2 (∥ b)", "relative_intensity": 53, "raman_active": true, "kinetic_energy": "O 64%, Al 32%", "motion": "stretches Al–O"}, {"frequency_cm-1": 770, "symmetry": "A1 (∥ c)", "relative_intensity": 87, "raman_active": true, "kinetic_energy": "O 77%, Al 20%", "motion": "stretches Al–O"}, {"frequency_cm-1": 782, "symmetry": "B2 (∥ b)", "relative_intensity": 25, "raman_active": true, "kinetic_energy": "O 79%, Al 20%", "motion": "stretches Al–O"}, {"frequency_cm-1": 784, "symmetry": "A2", "relative_intensity": null, "raman_active": true, "kinetic_energy": "O 71%, Si 29%", "motion": "stretches Si–O"}, {"frequency_cm-1": 784, "symmetry": "B1 (∥ a)", "relative_intensity": 67, "raman_active": true, "kinetic_energy": "O 71%, Si 29%", "motion": "stretches Si–O"}, {"frequency_cm-1": 786, "symmetry": "A1 (∥ c)", "relative_intensity": 11, "raman_active": true, "kinetic_energy": "O 77%, Al 22%", "motion": "stretches Al–O"}, {"frequency_cm-1": 797, "symmetry": "B1 (∥ a)", "relative_intensity": 46, "raman_active": true, "kinetic_energy": "O 69%, Al 31%", "motion": "stretches Al–O"}, {"frequency_cm-1": 797, "symmetry": "A2", "relative_intensity": null, "raman_active": true, "kinetic_energy": "O 69%, Al 31%", "motion": "stretches Al–O"}, {"frequency_cm-1": 809, "symmetry": "B2 (∥ b)", "relative_intensity": 19, "raman_active": true, "kinetic_energy": "O 71%, Al 28%", "motion": "stretches Al–O"}, {"frequency_cm-1": 837, "symmetry": "B2 (∥ b)", "relative_intensity": 37, "raman_active": true, "kinetic_energy": "O 77%, Al 22%", "motion": "stretches Al–O"}, {"frequency_cm-1": 838, "symmetry": "B1 (∥ a)", "relative_intensity": 46, "raman_active": true, "kinetic_energy": "O 67%, Al 33%", "motion": "stretches Al–O"}, {"frequency_cm-1": 838, "symmetry": "A2", "relative_intensity": null, "raman_active": true, "kinetic_energy": "O 67%, Al 33%", "motion": "stretches Al–O"}, {"frequency_cm-1": 839, "symmetry": "A1 (∥ c)", "relative_intensity": 0, "raman_active": true, "kinetic_energy": "O 76%, Al 23%", "motion": "stretches Al–O"}, {"frequency_cm-1": 846, "symmetry": "A1 (∥ c)", "relative_intensity": 87, "raman_active": true, "kinetic_energy": "O 66%, Al 30%", "motion": "stretches Al–O"}, {"frequency_cm-1": 853, "symmetry": "A1 (∥ c)", "relative_intensity": 19, "raman_active": true, "kinetic_energy": "O 72%, Al 28%", "motion": "stretches Al–O"}, {"frequency_cm-1": 855, "symmetry": "B2 (∥ b)", "relative_intensity": 5, "raman_active": true, "kinetic_energy": "O 76%, Al 24%", "motion": "stretches Al–O"}, {"frequency_cm-1": 860, "symmetry": "A2", "relative_intensity": null, "raman_active": true, "kinetic_energy": "O 69%, Al 31%", "motion": "stretches Al–O"}, {"frequency_cm-1": 860, "symmetry": "B1 (∥ a)", "relative_intensity": 49, "raman_active": true, "kinetic_energy": "O 69%, Al 31%", "motion": "stretches Al–O"}, {"frequency_cm-1": 869, "symmetry": "B1 (∥ a)", "relative_intensity": 47, "raman_active": true, "kinetic_energy": "O 67%, Al 33%", "motion": "stretches Al–O"}, {"frequency_cm-1": 869, "symmetry": "A2", "relative_intensity": null, "raman_active": true, "kinetic_energy": "O 67%, Al 33%", "motion": "stretches Al–O"}, {"frequency_cm-1": 891, "symmetry": "A2", "relative_intensity": null, "raman_active": true, "kinetic_energy": "O 68%, Al 32%", "motion": "stretches Al–O"}, {"frequency_cm-1": 891, "symmetry": "B1 (∥ a)", "relative_intensity": 47, "raman_active": true, "kinetic_energy": "O 68%, Al 32%", "motion": "stretches Al–O"}, {"frequency_cm-1": 899, "symmetry": "B2 (∥ b)", "relative_intensity": 8, "raman_active": true, "kinetic_energy": "O 75%, Al 24%", "motion": "stretches Al–O"}, {"frequency_cm-1": 906, "symmetry": "A1 (∥ c)", "relative_intensity": 6, "raman_active": true, "kinetic_energy": "O 76%, Al 23%", "motion": "stretches Al–O"}, {"frequency_cm-1": 937, "symmetry": "B2 (∥ b)", "relative_intensity": 12, "raman_active": true, "kinetic_energy": "O 63%, Al 36%", "motion": "stretches Al–O"}, {"frequency_cm-1": 960, "symmetry": "A1 (∥ c)", "relative_intensity": 1, "raman_active": true, "kinetic_energy": "O 72%, Si 23%", "motion": "stretches Si–O and Al–O"}, {"frequency_cm-1": 961, "symmetry": "B2 (∥ b)", "relative_intensity": 30, "raman_active": true, "kinetic_energy": "O 73%, Si 23%", "motion": "stretches Si–O and Al–O"}, {"frequency_cm-1": 1001, "symmetry": "A1 (∥ c)", "relative_intensity": 14, "raman_active": true, "kinetic_energy": "O 67%, Al 33%", "motion": "stretches Al–O"}, {"frequency_cm-1": 1013, "symmetry": "B2 (∥ b)", "relative_intensity": 1, "raman_active": true, "kinetic_energy": "O 66%, Al 33%", "motion": "stretches Al–O"}, {"frequency_cm-1": 1065, "symmetry": "A1 (∥ c)", "relative_intensity": 23, "raman_active": true, "kinetic_energy": "O 63%, Si 32%", "motion": "stretches Si–O"}, {"frequency_cm-1": 1084, "symmetry": "B2 (∥ b)", "relative_intensity": 0, "raman_active": true, "kinetic_energy": "O 62%, Si 34%", "motion": "stretches Si–O"}]}, "ground_state": {"method": "r²SCAN", "program": "dft", "energy_above_hull_meV_per_atom": 104, "magnetic_order": "none"}, "notes_on_the_results": {"notes": ["The second strongest line, at 498 cm⁻¹, is 93% as strong as the strongest, so a small error could make them change places.", "The Born charges, as means over directions and each element's atoms, are 2.73 for Al, 3.27 for Si and −1.79 for O. A line's dipole needn't follow from the mean Born charges, since their principal values run from 2.13 to 3.61 for Al and from −2.47 to −0.97 for O."]}, "run_times": {"this_property": ["r²SCAN DFPT Γ-point phonons, permittivity and Born charges with their ground state (46 atoms, 24 k-points, further k-points of its own for the field's response): 3.2 min on 16 vCPUs (AMD EPYC)."]}}